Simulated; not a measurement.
{"formula": "Sr2ErPaS6", "space_group": "P2_1/c", "property": "refractive index and optical absorption", "method": {"name": "r²SCAN+rVV10 by independent particles, moved to HSE06's gap, without excitons, local fields, phonons or spin–orbit coupling", "program": "our DFT code", "known_error": "We have no test with 4f electrons held in the core, and in our tests on 54 other crystals with direct gaps over 1.2 eV, it missed the refractive index measured below the gap by 3% on average."}, "notes": ["The onsets share the error of HSE06's gap. In our three tests on gaps that end in an empty f level, HSE06 without spin–orbit coupling lay 0 to 1.1 eV above the measured optical gap.", "Coordinates of k are in the reciprocal axes of the conventional cell.", "The remaining notes are on the crystal's structure and ground state.", "Few compounds of Pa have been made, so a missing competing phase is likelier than usual.", "Er is calculated as trivalent, with its 4f electrons held in the core, so their moment and levels are left out. Its PAW file is pslibrary's, regenerated with an added f projector that was set by agreement with VASP.", "The gap in r²SCAN+rVV10 is usually too narrow, but the 4f levels that are left out, above all Pr's and Tb's, can really lie inside a wide gap, and make the real one narrower still.", "With spin–orbit coupling a gap in r²SCAN+rVV10 is usually too narrow, so it needn't be nearer the real one than the gap without.", "The ground state's values with spin–orbit coupling are our DFT code's without it, plus the changes that VASP finds in r²SCAN, since our DFT code can't add it with our PAW files that hold 4f electrons in the core."], "caution": "Some of these results are doubtful; see the notes after them.", "values": {"refractive_index_at_long_wavelengths": 2.37, "electronic_permittivity": 5.61, "refractive_index_at_589_nm": 2.51, "refractive_index_at_589_nm_by_polarisation": {"at 12° from a": 2.5, "at 46° from c": 2.52, "along b": 2.53}, "birefringence_at_long_wavelengths": 0.025, "birefringence_at_589_nm": 0.029, "abbe_number": 12, "onset_of_direct_absorption_at_1_per_μm_eV": 3.33, "onset_above_band_gap_eV": 0.12, "onset_of_direct_absorption_at_10_per_μm_eV": 3.48, "direct_absorption_at_589_nm_per_μm": 0, "efficiency_of_an_ideal_solar_cell_0.5_μm_thick_by_direct_absorption_percent": 2.2}, "structure": {"cell": {"a": 6.885, "b": 7.39, "c": 12.145, "beta": 124.14}, "sites": [["Sr", "4e", 0.2215, 0.0814, 0.7487], ["Er", "2a", 0, 0, 0], ["Pa", "2d", 0.5, 0, 0.5], ["S", "4e", 0.1324, 0.1912, 0.4419], ["S", "4e", 0.2552, 0.6969, 0.4398], ["S", "4e", 0.3669, 0.0356, 0.2519]], "relaxed_in": "r²SCAN+rVV10", "starting_structure": "a calculated one from the Alexandria database"}, "ground_state": {"method": "r²SCAN+rVV10", "program": "our DFT code", "energy_above_hull_meV_per_atom": 0, "magnetic_order_without_4f_moments": "none"}, "notes_on_the_results": {"notes": ["Every transition is moved up by 0.92 eV, which makes the least direct gap 3.20 eV, as in HSE06. That is also its band gap.", "The transition across r²SCAN+rVV10's least direct gap, at the zone-boundary point k = (0.5, 0, 0), is weak: its Kane energy 2|p|²/m is 0.02 eV, as a mean over polarisations. That is summed over the 2 transitions within about 0.03 eV of the lowest. The first transition at that point whose mean Kane energy is 1 eV or more lies 0.32 eV higher.", "The polarisations' onsets lie close together: their spread, from where one reaches 1 per μm to where all do, is 0.03 eV.", "Up to 10 eV, the mean ε₂, smoothed by 0.1 eV, has peaks of 5.8 at 4.0 eV, 7.7 at 6.2 eV and 5.7 at 8.8 eV.", "If p, d or f levels of Pa form a band edge, spin–orbit coupling mixes them, which can brighten a weak or forbidden transition, though not one that parity forbids. The 4f electrons of Er are held in the core, so every transition from or to them is missing, and the real crystal can absorb light below these onsets. r²SCAN+rVV10 misplaces the f levels of Pa, so the transitions from or to them are unreliable.", "Spin–orbit coupling, which is left out, narrows the least direct gap by an estimated 0.24 eV, and may move the onsets by as much.", "The remaining notes are on the crystal's structure and ground state.", "The ground state's band edges weren't searched for again with spin–orbit coupling, so its gap with that may be too wide."]}, "run_times": {"this_property": ["Our DFT code, HSE06 single point with band energies (20 atoms, 24 k-points, bands at 4 k-points): 2.5 min on 32 vCPUs (Intel Xeon).", "Our DFT code, r²SCAN+rVV10 single point with independent-particle optics (20 atoms, 36 k-points, 18-point k-mesh for the optics, 227 bands, k·p interpolation between the k-points): 39 s on 16 vCPUs (Intel Xeon).", "Our DFT code, r²SCAN+rVV10 single point with independent-particle optics (20 atoms, 36 k-points, 1 k-point for the optics, 90 empty bands): 23 s on 16 vCPUs (Intel Xeon).", "Together these used 97 vCPU-minutes."]}}